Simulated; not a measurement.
{"material": "amorphous Si₄₉Ta₃₃Mg₁₃Ti₅ oxide", "family": "silicate, aluminate and oxynitride glasses", "design": {"Al": 0, "Mg": 13, "Sr": 0, "La": 0, "Y": 0, "Sc": 0, "Ta": 33, "Ti": 5, "nitrogen": 0}, "nominal_atomic_percent": {"Si": 16.14, "Ta": 10.87, "Mg": 4.28, "Ti": 1.65, "O": 67.05}, "method": "A learned potential (a NEP fitted to r²SCAN) cooled 16 melts of about 401 atoms from 3689 K at 7 K/ps in LAMMPS. Anions were kept from pairing in the melts, and any percentage of N in the name is of the anions. The densities and neighbours are the potential's, at 300 K, over the 16 that stayed amorphous. The mean coordination counts the anions around a cation, which lie within 2.7 Å of Mg, 2.1 Å of Si, 2.6 Å of Ta and 2.55 Å of Ti. The neighbours are counted in the same way. The rest are means over small cells, which the potential quenched faster. r²SCAN in the DFT code relaxed the atoms without spin, in a cell whose volume the potential had set, and HSE06 was run on the result. A gap lies between a cell's highest filled and lowest empty levels at Γ, so tail and defect states count. The formation energy is from the elements' crystals and O₂ and N₂ molecules, with no correction. The quench is many orders of magnitude faster than any real melt's, and the glass has no hydrogen or pores, so a deposited film may be denser or lighter. This composition may crystallise or unmix when it is really melted.", "check_against_measurements": {"summary": "This method's density was compared with 56 measurements on bulk silicate, aluminate and oxynitride glasses, of which 23 were new after the potential's last refit. It was 4% low on average and 11% low at worst, in the only glass with Ta, and a change between two glasses was off by 3.7% (root mean square). Only one glass had Ti, and every one with nitrogen also had Mg, Sr, Sc, Y or La. The number density is the same quantity over the known mean mass, so it has the same errors. No deposited film was compared, and nor was any gap, formation energy or coordination number.", "properties": {"density": {"bar": "met", "least_change_taken_as_resolved": "8%"}, "number density": {"bar": "met", "least_change_taken_as_resolved": "8%"}}}, "density_g_per_cm3": {"mean": 4.122, "standard_error": 0.023}, "atoms_per_nm3": {"mean": 67.508, "standard_error": 0.38}, "mean_coordination": {"mean": 4.585, "standard_error": 0.01}, "formation_energy_ev_per_atom": {"mean": -2.931, "standard_error": 0.007}, "r2scan_gap_ev": {"mean": 3.505, "standard_error": 0.165}, "hse06_gap_ev": {"mean": 4.713, "standard_error": 0.15}, "each_glass_density_g_per_cm3": [4.04, 4.105, 4.117, 4.171, 4.266, 4.272, 4.162, 4.194, 4.104, 3.974, 4.237, 4.056, 4.059, 4.048, 4.167, 3.974], "neighbours": {"Mg": {"O": {"number": 4.815, "distance_angstrom": 2.095}}, "Si": {"O": {"number": 4.003, "distance_angstrom": 1.628}}, "Ta": {"O": {"number": 5.361, "distance_angstrom": 1.971}}, "Ti": {"O": {"number": 4.575, "distance_angstrom": 1.895}}}, "small_cells": {"asked": 6, "relaxed": 6, "with_hse06": 6, "whose_relaxation_ended_early": 0, "with_crystalline_order": 0}, "run_times": ["a learned potential's quench at 7 K/ps in LAMMPS, 4 melts to a run, 4 runs (399 to 401 atoms): 4,352 to 4,411 s each on 4 vCPUs (AMD EPYC).", "a learned potential's quench of 6 small cells in LAMMPS (79 atoms): 252 s on 4 vCPUs (AMD EPYC).", "r²SCAN relaxation, 6 runs (78 to 83 atoms): 34 to 137 s each on 16 vCPUs (AMD EPYC, Intel Xeon).", "r²SCAN single point, 6 runs (78 to 83 atoms): 6 to 26 s each on 16 vCPUs (AMD EPYC, Intel Xeon).", "HSE06 single point, 6 runs (78 to 83 atoms): 13 to 62 s each on 16 vCPUs (AMD EPYC, Intel Xeon)."]}